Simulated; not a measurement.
{"formula": "HgCdBr3", "space_group": "C2/m", "property": "refractive index and optical absorption", "method": {"name": "r²SCAN+rVV10 by independent particles, moved to HSE06's gap, without excitons, local fields, phonons or spin–orbit coupling", "program": "dft", "known_error": "In our tests on 54 crystals with direct gaps over 1.2 eV, it missed the refractive index measured below the gap by 3% on average, while Abbe numbers were about a quarter too high, and absorption near the edge was often only half the measured."}, "notes": ["If p, d or f levels of Hg form a band edge, spin–orbit coupling mixes them, which can brighten a weak or forbidden transition, though not one that parity forbids, and can shrink the spread between polarisations.", "The onsets share the error of HSE06's gap. In our tests on 31 oxides and halides of Zn, Cd, Ga, In, Ge, Sn or Sb, HSE06's gap was nearly always narrower than the measured one, by 0.55 eV on average.", "Coordinates of k are in the reciprocal axes of the conventional cell.", "The remaining notes are on the crystal's structure and ground state.", "The gap of a halide in r²SCAN+rVV10 is typically 25 to 35% too narrow, by our tests."], "values": {"refractive_index_at_long_wavelengths": 2.17, "electronic_permittivity": 4.71, "refractive_index_at_589_nm": 2.28, "refractive_index_at_589_nm_by_polarisation": {"at 24° from c": 2.1, "along b": 2.14, "at 17° from a": 2.57}, "birefringence_at_long_wavelengths": 0.362, "birefringence_at_589_nm": 0.466, "abbe_number": 14, "onset_of_direct_absorption_at_1_per_μm_eV": 3.57, "onset_above_band_gap_eV": 0.05, "onset_of_direct_absorption_at_10_per_μm_eV": 3.83, "direct_absorption_at_589_nm_per_μm": 0, "efficiency_of_an_ideal_solar_cell_0.5_μm_thick_by_direct_absorption_percent": 1.0}, "structure": {"cell": {"a": 12.283, "b": 5.664, "c": 8.435, "beta": 96.27}, "sites": [["Hg", "4i", 0.0949, 0, 0.4482], ["Cd", "4i", 0.3568, 0, 0.0616], ["Br", "4i", 0.1474, 0, 0.9252], ["Br", "4i", 0.2915, 0, 0.3704], ["Br", "4i", 0.4409, 0, 0.7762]], "relaxed_in": "r²SCAN+rVV10", "starting_structure": "a calculated one from the Alexandria database"}, "ground_state": {"method": "r²SCAN+rVV10", "program": "dft", "energy_above_hull_meV_per_atom": 30, "magnetic_order": "none"}, "notes_on_the_results": {"notes": ["Every transition is moved up by 0.67 eV, which makes the least direct gap 3.52 eV, as in HSE06. That is also its band gap.", "The transition across r²SCAN+rVV10's least direct gap, at the zone-boundary point k = (1, 0, −0.5), is weak: its Kane energy 2|p|²/m is 0.66 eV, as a mean over polarisations. The first transition at that point whose mean Kane energy is 1 eV or more lies 0.48 eV higher.", "Some polarisation reaches 1 per μm at 3.53 eV, and at 3.93 eV all of them do, a spread of 0.41 eV. The first polarisation lies at 32° from c and the last along b, 90° apart.", "Up to 11 eV, the mean ε₂, smoothed by 0.1 eV, has peaks of 7.3 at 4.1 eV and 6.1 at 6.1 eV."]}, "run_times": {"this_property": ["HSE06 single point with band energies (10 atoms, 36 k-points, bands at 6 k-points): 30 s on 16 vCPUs (Intel Xeon).", "r²SCAN+rVV10 single point with independent-particle optics (10 atoms, 60 k-points, 30-point k-mesh for the optics, 113 bands, k·p interpolation between the k-points): 1.8 min on 4 vCPUs (Intel Xeon).", "r²SCAN+rVV10 single point with independent-particle optics (10 atoms, 60 k-points, 1 k-point for the optics, 23 empty bands): 39 s on 4 vCPUs (Intel Xeon).", "Together these used 18 vCPU-minutes."]}}